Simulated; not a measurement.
{"formula": "KCo(SO4)2", "space_group": "P-1", "property": "band gap", "method": {"name": "HSE06, without phonons or spin–orbit coupling", "program": "dft", "known_error": "In our tests on 44 magnetic insulators of 3d metals, HSE06 missed the measured gap, mostly an edge of absorption, by 0.7 eV on average, and was usually too wide."}, "notes": ["Whether the gap is direct is judged in the zone of the magnetic cell, which is twice as large as the crystal's primitive cell and folds its bands.", "Excitations within a partly filled d shell can absorb light far below this gap.", "The remaining notes are on the crystal's structure and ground state.", "r²SCAN+U can choose the wrong magnetic order, or give one to a crystal that really has none.", "With a U, an order of the d orbitals can distort a crystal far more than it really does."], "values": {"band_gap_eV": 2.7, "gap_type": "indirect, but nearly direct", "least_direct_gap_eV": 2.73, "sizes_of_the_largest_moments_within_atomic_spheres_μB": {"Co": 3.14}}, "structure": {"cell": {"a": 4.757, "b": 4.781, "c": 8.019, "alpha": 89.24, "beta": 88.94, "gamma": 60.63}, "sites": [["K", "1a", 0, 0, 0], ["Co", "1b", 0, 0, 0.5], ["S", "2i", 0.3308, 0.3392, 0.2885], ["O", "2i", 0.0559, 0.6457, 0.3484], ["O", "2i", 0.29, 0.0658, 0.3551], ["O", "2i", 0.3328, 0.3312, 0.1076], ["O", "2i", 0.3616, 0.6977, 0.6503]], "relaxed_in": "r²SCAN+U (U = 2.3 eV on Co)", "starting_structure": "a calculated one from the Alexandria database"}, "ground_state": {"method": "r²SCAN+U", "program": "dft", "energy_above_hull_meV_per_atom": 8, "band_gap_eV": 1.41, "magnetic_order": "antiferromagnetic", "kind_of_order_is_decided_in_this_method": false}, "notes_on_the_results": {"notes": ["The remaining notes are on the crystal's structure and ground state.", "The crystal's relaxation began in space group P-3 with 12 atoms in the primitive cell, and didn't keep that symmetry."]}, "run_times": {"this_property": ["HSE06 single point with band energies (24 atoms, 45 k-points, bands at 10 k-points, spin-polarised): 2.5 min on 16 vCPUs (Intel Xeon)."]}}